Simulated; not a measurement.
{"formula": "Th2Mn2Ge2C", "space_group": "C2/m", "property": "plasma frequency and Fermi velocity", "method": {"name": "r²SCAN", "program": "The DFT code and BoltzTraP2 26.3.1", "known_error": "In our tests on 28 metals, its plasma frequencies missed the measured ones by 13% in the median and were mostly too high, most of all in the magnets Fe and FeSn, at 1.7 and 2.6 times the measured."}, "notes": ["BoltzTraP2 interpolated the bands from 1675 irreducible k-points. The sums over the Fermi surface are at 300 K, without spin–orbit coupling. The plasma frequency is Drude's, unscreened. All electrons are taken to have one mean free path λ, which isn't calculated. Correlations that make electrons heavier are left out.", "These are the figures of the magnetic order that is given, and can change much with that order.", "The remaining notes are on the crystal's structure and ground state.", "r²SCAN can give a metal moments that are too large, or that the real one lacks, and can choose the wrong order."], "values": {"plasma_frequency_eV": 1.51, "rms_fermi_velocity_1e5_m_per_s": 2.13, "resistivity_times_mean_free_path_1e-16_ohm_m2": 49.2, "lowest_plasma_frequency_eV": 1.33, "highest_plasma_frequency_eV": 1.7, "resistivity_times_mean_free_path_along_best_axis_1e-16_ohm_m2": 39.4, "resistivity_times_mean_free_path_along_worst_axis_1e-16_ohm_m2": 59.4}, "structure": {"cell": {"a": 12.015, "b": 4.031, "c": 7.169, "beta": 130.14}, "sites": [["Th", "4i", 0.4441, 0, 0.1745], ["Mn", "4i", 0.1949, 0, 0.3134], ["Ge", "4i", 0.1611, 0, 0.6303], ["C", "2a", 0, 0, 0]], "relaxed_in": "r²SCAN", "starting_structure": "a calculated one from the Open Quantum Materials Database"}, "ground_state": {"method": "r²SCAN", "program": "dft", "energy_above_hull_meV_per_atom": 17, "magnetic_order": "antiferromagnetic"}, "notes_on_the_results": {"notes": ["The plasma frequency is 1.70 eV at 4° from [10−1], 1.49 along b and 1.33 at 22° from the normal to the ab plane, with a root mean square of 1.51. On their own k-mesh, these sums have 0.37 states per eV and atom at the Fermi level.", "The resistivity times λ is 39.4 × 10⁻¹⁶ Ω m² at 19° from a, 53.5 along b and 59.4 at 19° from the normal to the ab plane, with a harmonic mean of 49.2."]}, "run_times": {"this_property": ["r²SCAN single point with band energies, 9 runs (14 atoms, 384 k-points, spin-polarised): from 39 s (bands at 85 k-points) to 3.5 min (bands at 320 k-points) on 16 vCPUs (Intel Xeon), summing to 16 min.", "BoltzTraP2, band interpolation and Boltzmann transport, 4 runs (14 atoms, 12 bands): from 3 s (85 irreducible k-points) to 16 s (1,675 irreducible k-points) on 4 vCPUs (AMD EPYC), summing to 29 s.", "Together these used 4.3 vCPU-hours."]}}